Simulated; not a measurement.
{"formula": "Gd3Mg3CuGa2", "space_group": "P-62m", "property": "relaxed structure and formation energy", "method": {"name": "r²SCAN", "program": "dft", "known_error": "On alloys and other crystals with few anions or none in our tests, it missed measured formation enthalpies by 0.05 eV per atom and volumes by 1.5% on average. Its competing phases and elements may have used any of our builds. Put on one zero, their energies agreed within 0.13 meV per atom in nine of ten, but about one magnetic run in fifty ended in another state."}, "notes": ["A learned potential took the relaxation's first steps, and DFT finished it. No distortion of lower symmetry was looked for, except any that an order of spins or orbitals brings, so the crystal may be unstable against one.", "The hull is built from a list of measured and predicted phases of these elements, in the same method. Most of those were relaxed by a learned potential and then loosely by DFT, which in a few left the potential's cell as it was.", "In our tests the cohesive energies of 22 transition metals missed by 0.4 eV per atom on average, and a compound carries its elements' errors in proportion.", "The states at the Fermi level are averaged over about 0.1 eV.", "Our list of phases has no other structure of this formula, so none was compared.", "r²SCAN can choose the wrong magnetic order in a metal."], "structure": {"cell": {"a": 7.319, "c": 4.372}, "sites": [["Gd", "3f", 0.4144, 0, 0], ["Mg", "3g", 0.7602, 0, 0.5], ["Cu", "1a", 0, 0, 0], ["Ga", "2d", "1/3", "2/3", 0.5]], "relaxed_in": "r²SCAN", "before_relaxation": {"source": "a calculated one from the Open Quantum Materials Database", "space_group": "P-62m", "cell": {"a": 7.368, "c": 4.34}, "sites": [["Gd", "3f", 0.4156, 0, 0], ["Mg", "3g", 0.761, 0, 0.5], ["Cu", "1a", 0, 0, 0], ["Ga", "2d", "1/3", "2/3", 0.5]]}}, "values": {"formation_energy_eV_per_atom": -0.43, "energy_above_hull_meV_per_atom": 0, "cohesive_energy_eV_per_atom": 3.4, "band_gap_eV": 0.0, "states_at_fermi_level_per_eV_per_atom": 0.4, "unenhanced_sommerfeld_coefficient_mJ_per_K2_per_mol_of_atoms": 0.95, "density_g_per_cm3": 6.12, "volume_Å3_per_atom": 22.54, "magnetic_order": "antiferromagnetic", "kind_of_order_is_decided_in_this_method": true, "net_moment_μB_per_formula_unit": 0.0, "dimensions_of_bonding": 3, "is_polar": false, "nearest_neighbours_Å": {"Mg–Cu": 2.8, "Mg–Ga": 2.84, "Gd–Cu": 3.03}, "neighbours": {"Gd": "1 Cu at 3.03 Å, 4 Ga at 3.10 Å, 6 Mg (2 at 3.34 and 4 at 3.43 Å) and 4 Gd at 3.82 Å", "Mg": "2 Cu at 2.80 Å, 2 Ga at 2.84 Å, 2 Mg at 3.04 Å and 6 Gd (2 at 3.34 and 4 at 3.43 Å)", "Cu": "6 Mg at 2.80 Å and 3 Gd at 3.03 Å", "Ga": "3 Mg at 2.84 Å and 6 Gd at 3.10 Å"}, "lowest_mixture_of_other_formulas": [{"formula": "GdMgGa", "space_group": "P-62m", "share_of_atoms": 0.667, "formation_energy_eV_per_atom": -0.533, "structure_is_from": "the Materials Project"}, {"formula": "Gd2MgCu2", "space_group": "P4/mbm", "share_of_atoms": 0.208, "formation_energy_eV_per_atom": -0.189, "structure_is_by_analogy": true}, {"formula": "GdMg3", "space_group": "Pm-3m", "share_of_atoms": 0.083, "formation_energy_eV_per_atom": -0.118, "structure_is_by_analogy": true}, {"formula": "GdMgCu4", "space_group": "F-43m", "share_of_atoms": 0.042, "formation_energy_eV_per_atom": -0.198, "structure_is_by_analogy": true}], "energy_above_that_mixture_meV_per_atom": -17}, "notes_on_the_results": {"notes": ["The formation energy is relative to ferromagnetic hcp Gd, hcp Mg, fcc Cu and α-Ga.", "The GdMg₃ in the mixture lies 18 meV per atom below a measured form, which is in space group Fm-3m (COD 1523327)."]}, "run_times": {"relaxation_and_ground_state": ["The learned potential PET-OMat, first guess at the structure, which DFT may not use (9 atoms): 10 s on 4 vCPUs (AMD EPYC).", "r²SCAN single point, 7 runs (9 atoms, spin-polarised): from 21 s (54 k-points) to 83 s (360 k-points, light settings) on 4 vCPUs (Intel Xeon), summing to 5.1 min.", "r²SCAN single point, 8 runs (18 atoms, spin-polarised): from 34 s (135 k-points, light settings) to 2.6 min (240 k-points) on 16 vCPUs (Intel Xeon), summing to 9.6 min.", "r²SCAN relaxation (9 atoms, 225 k-points, spin-polarised, 5 steps): 26 s on 16 vCPUs (Intel Xeon).", "r²SCAN single point with band energies (18 atoms, 240 k-points, bands at 164 k-points, spin-polarised): 3.1 min on 16 vCPUs (Intel Xeon).", "Together these used 3.9 vCPU-hours."]}}